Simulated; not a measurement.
{"formula": "FeNi2Au", "space_group": "Pmmm", "property": "optical response and colour of a metal", "method": {"name": "r²SCAN", "program": "dft", "known_error": "In our tests on 21 metals, its reflectance near 633 nm missed the measured one by 4 percentage points in the median, but by 19 to 28 in copper, TiN and AuAl₂, and in an earlier test by 38 in VN."}, "notes": ["The spectrum is that of independent particles, without local fields or spin–orbit coupling. The free electrons' damping isn't calculated, but taken as 0.1 eV. The transitions between bands are smeared by 0.1 eV, and their lifetimes, which would smooth peaks and dips, are left out.", "A reflectance is a flat surface's at normal incidence, and the colour is that of its mirror reflection in daylight. They and ε are means over polarisations. The film is free-standing and has that mean ε, and the sunlight is AM1.5G. The sphere is far smaller than the wavelength, and a value for a range is a mean over photon energy.", "r²SCAN puts the filled d bands of Au too high, so any transitions from them begin too low, in a true metal by some tenths of an eV. These are the figures of the magnetic order that is given, and can change much with that order. The plasma energy and colour can be far off if the moments are false.", "The lowest plasmon is taken as the first energy at which ε₁ rises through zero with an ε₂ under 2, or under 5 if that zero is sharp.", "The remaining notes are on the crystal's structure and ground state.", "r²SCAN puts the magnetic metals Cr, Fe and Co too low in energy beside many of their compounds, so one that has been made can seem unstable, most of all where that element is among its competing phases.", "r²SCAN can give a metal moments that are too large, or that the real one lacks, and can choose the wrong order."], "structure": {"cell": {"a": 2.756, "b": 3.228, "c": 5.723}, "sites": [["Fe", "1a", 0, 0, 0], ["Ni", "2t", 0.5, 0.5, 0.2178], ["Au", "1c", 0, 0, 0.5]], "relaxed_in": "r²SCAN", "starting_structure": "a calculated one from the Alexandria database"}, "values": {"unscreened_plasma_energy_of_free_electrons_eV": 6.12, "least_unscreened_plasma_energy_over_polarisations_eV": 5.8, "polarisation_of_plasmon_and_onset": "none, as they are those of the mean ε", "lowest_plasmon_eV": null, "interband_onset_eV": null, "reflectance_percent": {"450 nm": 63, "550 nm": 66, "633 nm": 67, "650 nm": 67}, "permittivity_at_633_nm": {"ε1": -12, "ε2": 25}, "interband_ε2": {"0.5 eV": 46, "0.75 eV": 33, "1 eV": 37, "1.25 eV": 33, "1.5 eV": 31, "2 eV": 24, "3 eV": 11, "5 eV": 5.6}, "plasmonic_quality_−ε1/ε2_at_633_nm": 0.46, "colour_CIELAB": {"L*": 85, "a*": -1, "b*": 3, "C*": 3}, "sunlight_absorbed_by_an_opaque_piece_percent": 32, "daylight_through_a_10_nm_film_percent": 19, "width_of_hyperbolic_range_eV": 0.0, "absorption_of_a_small_sphere_in_water_um2_per_um3": {"400 to 700 nm": 15, "700 to 1350 nm": 4.1}, "mean_interband_ε2_from_800_to_2500_nm": 35}, "ground_state": {"method": "r²SCAN", "program": "dft", "energy_above_hull_meV_per_atom": 78, "magnetic_order": "ferromagnetic"}, "notes_on_the_results": {"notes": ["The free electrons' plasma energy is 6.12 eV (6.4 along a, 6.1 along b and 5.8 along c). The mean ε₁ first rises through zero at 9.24 eV, but with an ε₂ of 2.8 that is too damped to count as a plasmon. With such a loss a zero counts only if its width is under a fifth of its energy, and this one's width is more than that energy. The mean ε has no plasmon up to 24 eV.", "The mean ε₂ of the transitions between bands is already over 1 at 0.3 eV, the lowest energy that is looked at, so no onset is given.", "At 633 nm, depending on the polarisation, it reflects 67% along a, 72% along b and 62% along c, a contrast of 9 points by the unrounded values.", "The absorption of a small sphere of it in water has no strong, clear peak between 0.5 and 5 eV, but rises to 81 μm² per μm³ by 5 eV. The sphere's plasmon needs ε₁ near −3.5 and a small ε₂.", "From 5.56 eV to 5.67 eV, ε₁ is negative for one polarisation and positive for another. But to count as hyperbolic it has to be larger in size than ε₂ in both, and no such range is 0.05 eV wide. Within that stretch it comes nearest at 5.60 eV, where ε is −1.0 + 5.1i along a, −0.61 + 5.6i along b and 0.06 + 5.6i along c."]}, "run_times": {"this_property": ["r²SCAN single point with independent-particle optics (4 atoms, 4,080 k-points, 2,040-point k-mesh for the optics, 72 bands, k·p interpolation between the k-points, spin-polarised): 1.8 min on 16 vCPUs (Intel Xeon)."]}}